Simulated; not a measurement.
{"material": "amorphous Zn₀.₉Sc₀.₁O₁.₀₅ on 4H-SiC", "family": "amorphous insulators on GaN and silicon carbide", "design": {"channel": "4H-SiC", "host": "Zn", "guest": "Sc", "share": 0.1, "nitrogen": 0}, "what": "one periodic stack of amorphous Zn₀.₉Sc₀.₁O₁.₀₅ and 4H-SiC(0001), with two interfaces", "formula": "Sc6Zn56C120H24O77Si120", "method": "Quenched from the melt with the learned potential PET-MAD, and partly relaxed in r²SCAN with the channel's inner planes held. The barriers use this stack's line-up, HSE06 edges for the channel, and dielectric-dependent PBE0 edges for the vibrating glass. The channel is two mirrored halves, whose backs are capped with hydrogen and face each other across a gap.", "check_against_measurements": {"summary": "Barriers for holes were compared with 18 photoemission values from three groups, mostly of simple oxides on GaN. A change of insulator within one group's values was 0.63 eV off, against 1.03 eV for predicting no change, but among the metal oxides alone it was hardly better than predicting no change. Barriers for electrons failed the same check (1.6 eV off, no better than no change), and oxynitrides, the interface's own dipole and the other properties are unchecked.", "properties": {"barrier for holes": {"bar": "missed, with an error in a change of 0.63 eV, where 0.5 was allowed and predicting no change gives 1.03", "least_change_taken_as_resolved": "0.65 eV"}}, "failed": {"barrier for electrons": "an error in a change of 1.63 eV, against a bar of 0.50 and 1.60 for predicting no change"}}, "known_limit": "Against 12 measured cases on GaN and SiC, ten of this method's conduction edges were within about 0.8 eV, as often high as low. MgO's was about 3 eV too low, and that of an oxide of Al and Ti 1.5 eV too high. So a change in the barrier for electrons between insulators was no better than predicting none.", "caveats": ["By our own rule, a cell is partly crystallised if its cations' strongest Bragg peak is over half a perfect crystal's. Glassy ones have 0.15 to 0.4 of it, and some lie between.", "The hybrid's gaps of these glasses can miss those of real films by about 2 eV either way. Silica's is 9.9 eV against a measured 8.9 (Afanas'ev and Stesmans, 2000), and MgO's barriers on GaN are 2.3 eV for holes and 0.1 for electrons, against a measured 1.2 and 2.8 (Supardan and colleagues, 2019)."], "quench_ps": 14.1, "partly_crystallised": false, "strongest_bragg_peak_of_the_cations": 0.267, "barriers_ev": {"electrons": -1.589, "holes": 1.604}, "r2scan_gap_at_one_k_point_ev": 1.15, "largest_force_left_ev_angstrom": 0.05, "structure_from_learned_potential": {"lattice_angstrom": [[9.228, 5.328, 0.0], [-9.228, 5.328, 0.0], [0.0, 0.0, 48.017]], "sites_fractional": [["Si", 0.0057, 0.5047, 0.5712], ["Si", 0.1666, 0.836, 0.5709], ["Si", 0.9985, 0.001, 0.5702], ["Si", 0.1687, 0.3327, 0.5708], ["Si", 0.3355, 0.6683, 0.5704], ["Si", 0.3332, 0.1678, 0.5702], ["Si", 0.5036, 0.5013, 0.572], ["Si", 0.667, 0.8371, 0.5703], ["Si", 0.498, 0.0005, 0.5709], ["Si", 0.6695, 0.335, 0.57], ["Si", 0.8348, 0.67, 0.5718], ["Si", 0.8346, 0.1679, 0.57], ["C", 0.1694, 0.67, 0.5578], ["C", 0.3329, 0.0016, 0.5575], ["C", 0.1664, 0.1668, 0.5574], ["C", 0.3358, 0.5006, 0.5583], ["C", 0.5002, 0.8349, 0.5573], ["C", 0.5014, 0.3349, 0.5578], ["C", 0.6672, 0.6686, 0.5583], ["C", 0.8334, 0.0014, 0.5571], ["C", 0.6667, 0.1666, 0.5576], ["C", 0.8374, 0.5035, 0.5583], ["C", 0.0002, 0.835, 0.5577], ["C", 0.0028, 0.3362, 0.5579], ["Si", 0.1669, 0.6672, 0.5184], ["Si", 0.3331, 0.0002, 0.5183], ["Si", 0.1665, 0.1666, 0.5182], ["Si", 0.334, 0.5, 0.5187], ["Si", 0.4999, 0.8335, 0.5182], ["Si", 0.5001, 0.3338, 0.5184], ["Si", 0.6666, 0.6667, 0.5187], ["Si", 0.8332, 0.0, 0.518], ["Si", 0.6664, 0.1664, 0.5183], ["Si", 0.8343, 0.5009, 0.5187], ["Si", 0.9999, 0.8334, 0.5185], ["Si", 0.0005, 0.3341, 0.5185], ["C", 0.1667, 0.5, 0.5053], ["C", 0.3333, 0.8333, 0.5053], ["C", 0.1667, 1.0, 0.5053], ["C", 0.3333, 0.3333, 0.5053], ["C", 0.5, 0.6667, 0.5053], ["C", 0.5, 0.1667, 0.5053], ["C", 0.6667, 0.5, 0.5053], ["C", 0.8333, 0.8333, 0.5053], ["C", 0.6667, 1.0, 0.5053], ["C", 0.8333, 0.3333, 0.5053], ["C", 0.0, 0.6667, 0.5053], ["C", 0.0, 0.1667, 0.5053], ["Si", 0.1667, 0.5, 0.4658], ["Si", 0.3333, 0.8333, 0.4658], ["Si", 0.1667, 1.0, 0.4658], ["Si", 0.3333, 0.3333, 0.4658], ["Si", 0.5, 0.6667, 0.4658], ["Si", 0.5, 0.1667, 0.4658], ["Si", 0.6667, 0.5, 0.4658], ["Si", 0.8333, 0.8333, 0.4658], ["Si", 0.6667, 1.0, 0.4658], ["Si", 0.8333, 0.3333, 0.4658], ["Si", 0.0, 0.6667, 0.4658], ["Si", 0.0, 0.1667, 0.4658], ["C", 0.1667, 0.6667, 0.4527], ["C", 0.3333, 0.0, 0.4527], ["C", 0.1667, 0.1667, 0.4527], ["C", 0.3333, 0.5, 0.4527], ["C", 0.5, 0.8333, 0.4527], ["C", 0.5, 0.3333, 0.4527], ["C", 0.6667, 0.6667, 0.4527], ["C", 0.8333, 0.0, 0.4527], ["C", 0.6667, 0.1667, 0.4527], ["C", 0.8333, 0.5, 0.4527], ["C", 0.0, 0.8333, 0.4527], ["C", 0.0, 0.3333, 0.4527], ["Si", 0.1667, 0.6667, 0.4134], ["Si", 0.3333, 0.0, 0.4134], ["Si", 0.1667, 0.1667, 0.4134], ["Si", 0.3333, 0.5, 0.4134], ["Si", 0.5, 0.8333, 0.4134], ["Si", 0.5, 0.3333, 0.4134], ["Si", 0.6667, 0.6667, 0.4134], ["Si", 0.8333, 0.0, 0.4134], ["Si", 0.6667, 0.1667, 0.4134], ["Si", 0.8333, 0.5, 0.4134], ["Si", 0.0, 0.8333, 0.4134], ["Si", 0.0, 0.3333, 0.4134], ["C", 1.0, 0.5, 0.4004], ["C", 0.1667, 0.8333, 0.4004], ["C", 0.0, 0.0, 0.4004], ["C", 0.1667, 0.3333, 0.4004], ["C", 0.3333, 0.6667, 0.4004], ["C", 0.3333, 0.1667, 0.4004], ["C", 0.5, 0.5, 0.4004], ["C", 0.6667, 0.8333, 0.4004], ["C", 0.5, 1.0, 0.4004], ["C", 0.6667, 0.3333, 0.4004], ["C", 0.8333, 0.6667, 0.4004], ["C", 0.8333, 0.1667, 0.4004], ["Si", 1.0, 0.5, 0.361], ["Si", 0.1667, 0.8333, 0.361], ["Si", 0.0, 0.0, 0.361], ["Si", 0.1667, 0.3333, 0.361], ["Si", 0.3333, 0.6667, 0.361], ["Si", 0.3333, 0.1667, 0.361], ["Si", 0.5, 0.5, 0.361], ["Si", 0.6667, 0.8333, 0.361], ["Si", 0.5, 1.0, 0.361], ["Si", 0.6667, 0.3333, 0.361], ["Si", 0.8333, 0.6667, 0.361], ["Si", 0.8333, 0.1667, 0.361], ["C", 0.1667, 0.6667, 0.3478], ["C", 0.3333, 0.0, 0.3478], ["C", 0.1667, 0.1667, 0.3478], ["C", 0.3333, 0.5, 0.3478], ["C", 0.5, 0.8333, 0.3478], ["C", 0.5, 0.3333, 0.3478], ["C", 0.6667, 0.6667, 0.3478], ["C", 0.8333, 0.0, 0.3478], ["C", 0.6667, 0.1667, 0.3478], ["C", 0.8333, 0.5, 0.3478], ["C", 0.0, 0.8333, 0.3478], ["C", 0.0, 0.3333, 0.3478], ["H", 0.1667, 0.6667, 0.3256], ["H", 0.3333, 0.0, 0.3256], ["H", 0.1667, 0.1667, 0.3256], ["H", 0.3333, 0.5, 0.3256], ["H", 0.5, 0.8333, 0.3256], ["H", 0.5, 0.3333, 0.3256], ["H", 0.6667, 0.6667, 0.3256], ["H", 0.8333, 0.0, 0.3256], ["H", 0.6667, 0.1667, 0.3256], ["H", 0.8333, 0.5, 0.3256], ["H", 0.0, 0.8333, 0.3256], ["H", 0.0, 0.3333, 0.3256], ["Si", 0.9995, 0.5015, 0.0002], ["Si", 0.1678, 0.8363, 0.999], ["Si", 0.0008, 0.0024, 0.9995], ["Si", 0.1654, 0.3365, 0.9991], ["Si", 0.3356, 0.6707, 0.9985], ["Si", 0.3327, 0.1699, 0.0004], ["Si", 0.4989, 0.5004, 0.9999], ["Si", 0.6697, 0.8374, 0.0003], ["Si", 0.4983, 0.0024, 0.9991], ["Si", 0.6668, 0.3368, 1.0], ["Si", 0.8338, 0.6709, 0.0001], ["Si", 0.8323, 0.1705, 0.9994], ["C", 0.168, 0.6691, 0.0123], ["C", 0.3328, 0.002, 0.0128], ["C", 0.1659, 0.1695, 0.0129], ["C", 0.3331, 0.5031, 0.0124], ["C", 0.5013, 0.8365, 0.0123], ["C", 0.5001, 0.3353, 0.0133], ["C", 0.6665, 0.6688, 0.013], ["C", 0.8349, 0.004, 0.0127], ["C", 0.6651, 0.1685, 0.0126], ["C", 0.8337, 0.5035, 0.0131], ["C", 0.0013, 0.8359, 0.0127], ["C", 0.9988, 0.3353, 0.013], ["Si", 0.1671, 0.6671, 0.052], ["Si", 0.3332, 0.0002, 0.0522], ["Si", 0.1663, 0.1672, 0.0522], ["Si", 0.3331, 0.5007, 0.052], ["Si", 0.5001, 0.8338, 0.052], ["Si", 0.5, 0.3336, 0.0524], ["Si", 0.6665, 0.6669, 0.0524], ["Si", 0.8338, 0.0009, 0.0522], ["Si", 0.6662, 0.1668, 0.0521], ["Si", 0.8334, 0.5006, 0.0524], ["Si", 0.0005, 0.8338, 0.0522], ["Si", 0.9998, 0.3335, 0.0523], ["C", 0.1667, 0.5, 0.0654], ["C", 0.3333, 0.8333, 0.0654], ["C", 0.1667, 1.0, 0.0654], ["C", 0.3333, 0.3333, 0.0654], ["C", 0.5, 0.6667, 0.0654], ["C", 0.5, 0.1667, 0.0654], ["C", 0.6667, 0.5, 0.0654], ["C", 0.8333, 0.8333, 0.0654], ["C", 0.6667, 1.0, 0.0654], ["C", 0.8333, 0.3333, 0.0654], ["C", 0.0, 0.6667, 0.0654], ["C", 0.0, 0.1667, 0.0654], ["Si", 0.1667, 0.5, 0.1049], ["Si", 0.3333, 0.8333, 0.1049], ["Si", 0.1667, 1.0, 0.1049], ["Si", 0.3333, 0.3333, 0.1049], ["Si", 0.5, 0.6667, 0.1049], ["Si", 0.5, 0.1667, 0.1049], ["Si", 0.6667, 0.5, 0.1049], ["Si", 0.8333, 0.8333, 0.1049], ["Si", 0.6667, 1.0, 0.1049], ["Si", 0.8333, 0.3333, 0.1049], ["Si", 0.0, 0.6667, 0.1049], ["Si", 0.0, 0.1667, 0.1049], ["C", 0.1667, 0.6667, 0.118], ["C", 0.3333, 0.0, 0.118], ["C", 0.1667, 0.1667, 0.118], ["C", 0.3333, 0.5, 0.118], ["C", 0.5, 0.8333, 0.118], ["C", 0.5, 0.3333, 0.118], ["C", 0.6667, 0.6667, 0.118], ["C", 0.8333, 0.0, 0.118], ["C", 0.6667, 0.1667, 0.118], ["C", 0.8333, 0.5, 0.118], ["C", 0.0, 0.8333, 0.118], ["C", 0.0, 0.3333, 0.118], ["Si", 0.1667, 0.6667, 0.1573], ["Si", 0.3333, 0.0, 0.1573], ["Si", 0.1667, 0.1667, 0.1573], ["Si", 0.3333, 0.5, 0.1573], ["Si", 0.5, 0.8333, 0.1573], ["Si", 0.5, 0.3333, 0.1573], ["Si", 0.6667, 0.6667, 0.1573], ["Si", 0.8333, 0.0, 0.1573], ["Si", 0.6667, 0.1667, 0.1573], ["Si", 0.8333, 0.5, 0.1573], ["Si", 0.0, 0.8333, 0.1573], ["Si", 0.0, 0.3333, 0.1573], ["C", 1.0, 0.5, 0.1703], ["C", 0.1667, 0.8333, 0.1703], ["C", 0.0, 0.0, 0.1703], ["C", 0.1667, 0.3333, 0.1703], ["C", 0.3333, 0.6667, 0.1703], ["C", 0.3333, 0.1667, 0.1703], ["C", 0.5, 0.5, 0.1703], ["C", 0.6667, 0.8333, 0.1703], ["C", 0.5, 1.0, 0.1703], ["C", 0.6667, 0.3333, 0.1703], ["C", 0.8333, 0.6667, 0.1703], ["C", 0.8333, 0.1667, 0.1703], ["Si", 1.0, 0.5, 0.2097], ["Si", 0.1667, 0.8333, 0.2097], ["Si", 0.0, 0.0, 0.2097], ["Si", 0.1667, 0.3333, 0.2097], ["Si", 0.3333, 0.6667, 0.2097], ["Si", 0.3333, 0.1667, 0.2097], ["Si", 0.5, 0.5, 0.2097], ["Si", 0.6667, 0.8333, 0.2097], ["Si", 0.5, 1.0, 0.2097], ["Si", 0.6667, 0.3333, 0.2097], ["Si", 0.8333, 0.6667, 0.2097], ["Si", 0.8333, 0.1667, 0.2097], ["C", 0.1667, 0.6667, 0.2229], ["C", 0.3333, 0.0, 0.2229], ["C", 0.1667, 0.1667, 0.2229], ["C", 0.3333, 0.5, 0.2229], ["C", 0.5, 0.8333, 0.2229], ["C", 0.5, 0.3333, 0.2229], ["C", 0.6667, 0.6667, 0.2229], ["C", 0.8333, 0.0, 0.2229], ["C", 0.6667, 0.1667, 0.2229], ["C", 0.8333, 0.5, 0.2229], ["C", 0.0, 0.8333, 0.2229], ["C", 0.0, 0.3333, 0.2229], ["H", 0.1667, 0.6667, 0.2452], ["H", 0.3333, 0.0, 0.2452], ["H", 0.1667, 0.1667, 0.2452], ["H", 0.3333, 0.5, 0.2452], ["H", 0.5, 0.8333, 0.2452], ["H", 0.5, 0.3333, 0.2452], ["H", 0.6667, 0.6667, 0.2452], ["H", 0.8333, 0.0, 0.2452], ["H", 0.6667, 0.1667, 0.2452], ["H", 0.8333, 0.5, 0.2452], ["H", 0.0, 0.8333, 0.2452], ["H", 0.0, 0.3333, 0.2452], ["O", 0.7618, 0.1429, 0.7551], ["Zn", 0.7328, 0.4267, 0.7146], ["O", 0.1991, 0.7629, 0.7175], ["Zn", 0.3808, 0.7243, 0.8335], ["O", 0.2648, 0.0495, 0.711], ["Zn", 0.2425, 0.1707, 0.8907], ["Zn", 0.9062, 0.5567, 0.7717], ["O", 0.6819, 0.532, 0.6888], ["Zn", 0.3214, 0.7493, 0.6891], ["O", 0.6521, 0.0012, 0.652], ["O", 0.0491, 0.6806, 0.8634], ["Zn", 0.1634, 0.6641, 0.9444], ["Zn", 0.5873, 0.4887, 0.7648], ["Zn", 0.4866, 0.3388, 0.941], ["O", 0.3231, 0.3586, 0.6838], ["O", 0.5471, 0.8442, 0.8494], ["O", 0.4964, 0.816, 0.7127], ["Zn", 0.1429, 0.6961, 0.6335], ["Zn", 0.837, 0.0131, 0.9417], ["Zn", 0.9746, 0.0549, 0.6956], ["O", 0.6552, 0.9951, 0.9199], ["Zn", 0.8351, 0.7183, 0.6799], ["Zn", 0.5141, 0.331, 0.6242], ["Zn", 0.0209, 0.8582, 0.9381], ["Zn", 0.166, 0.1805, 0.9427], ["O", 0.0056, 0.67, 0.9191], ["O", 0.8352, 0.681, 0.6057], ["O", 0.0735, 0.2619, 0.8015], ["O", 0.8389, 0.17, 0.6039], ["O", 0.6548, 0.6776, 0.7494], ["O", 0.0001, 0.3957, 0.8536], ["Zn", 0.0409, 0.0633, 0.7967], ["O", 0.0226, 0.16, 0.6566], ["O", 0.0654, 0.257, 0.7139], ["Zn", 0.6699, 0.6843, 0.6263], ["Zn", 0.8967, 0.2568, 0.7865], ["O", 0.4476, 0.0495, 0.7556], ["Zn", 0.46, 0.1918, 0.7262], ["Zn", 0.0365, 0.5704, 0.8303], ["Zn", 0.1588, 0.156, 0.6276], ["Zn", 0.8563, 0.7776, 0.7424], ["Zn", 0.9661, 0.7729, 0.8831], ["Zn", 0.9461, 0.0514, 0.8866], ["O", 0.8251, 0.8434, 0.6512], ["Zn", 0.2626, 0.3503, 0.7276], ["O", 0.1609, 0.8391, 0.6051], ["O", 0.6842, 0.3332, 0.8581], ["Sc", 0.2121, 0.9255, 0.7475], ["O", 0.0053, 0.7024, 0.6617], ["Zn", 0.7488, 0.8966, 0.8378], ["Zn", 0.1127, 0.5716, 0.7346], ["Zn", 0.6398, 0.1703, 0.6678], ["O", 0.6332, 0.1998, 0.7086], ["O", 0.3334, 0.332, 0.9156], ["Zn", 0.3591, 0.2289, 0.783], ["O", 0.1681, 0.5251, 0.9154], ["O", 0.1895, 0.0607, 0.7755], ["O", 0.9537, 0.8706, 0.707], ["O", 0.6722, 0.3441, 0.9658], ["Zn", 0.6524, 0.6601, 0.9456], ["O", 0.1723, 0.8387, 0.9645], ["O", 0.9914, 0.005, 0.6045], ["O", 0.1754, 0.3273, 0.6051], ["Zn", 0.667, 0.1695, 0.9399], ["O", 0.159, 0.3367, 0.9654], ["O", 0.4146, 0.3299, 0.7436], ["Zn", 0.643, 0.3394, 0.8947], ["Zn", 0.3401, 0.5123, 0.9196], ["O", 0.8793, 0.859, 0.9068], ["O", 0.5167, 0.5002, 0.6066], ["O", 0.6783, 0.8403, 0.9657], ["O", 0.3362, 0.6669, 0.6047], ["Zn", 0.584, 0.0053, 0.7321], ["O", 0.8277, 0.1732, 0.9651], ["O", 0.5308, 0.6909, 0.658], ["Zn", 0.786, 0.2344, 0.8484], ["O", 0.1171, 0.1403, 0.8605], ["O", 0.8088, 0.0721, 0.8607], ["O", 0.3403, 0.6834, 0.964], ["O", 0.8692, 0.5668, 0.8113], ["O", 0.9977, 0.1681, 0.9198], ["Zn", 0.6806, 0.6843, 0.8918], ["O", 0.4825, 0.9872, 0.6046], ["Zn", 0.3443, 0.0136, 0.6311], ["O", 0.8664, 0.9011, 0.8068], ["O", 0.6784, 0.5214, 0.9153], ["Zn", 0.5128, 0.8328, 0.9431], ["Zn", 0.3456, 0.0295, 0.9409], ["Zn", 0.506, 0.5228, 0.678], ["Sc", 0.0146, 0.5152, 0.89], ["Zn", 0.9943, 0.8432, 0.6295], ["O", 0.7165, 0.4128, 0.755], ["O", 0.7735, 0.7382, 0.8561], ["O", 0.9341, 0.4554, 0.7122], ["O", 0.2249, 0.6122, 0.8137], ["O", 0.518, 0.3812, 0.7997], ["O", 0.8383, 0.3198, 0.6601], ["O", 0.3283, 0.8343, 0.6531], ["Zn", 0.6225, 0.9478, 0.883], ["Zn", 0.1992, 0.489, 0.6252], ["O", 0.8461, 0.3669, 0.9146], ["O", 0.0196, 0.5083, 0.6059], ["O", 0.9986, 0.9991, 0.9652], ["Zn", 0.3163, 0.1735, 0.6775], ["O", 0.1907, 0.0138, 0.917], ["Zn", 0.1308, 0.3463, 0.676], ["Zn", 0.1912, 0.4724, 0.7847], ["Zn", 0.483, 0.6748, 0.7396], ["O", 0.7375, 0.2447, 0.808], ["O", 0.3317, 0.1713, 0.6046], ["O", 0.6648, 0.8468, 0.6046], ["Sc", 0.8404, 0.0321, 0.634], ["Sc", 0.4901, 0.8338, 0.6309], ["Zn", 0.6311, 0.2103, 0.7734], ["O", 0.6742, 0.336, 0.6039], ["O", 0.3306, 0.1741, 0.9664], ["Zn", 0.9671, 0.5102, 0.6738], ["O", 0.5293, 0.6854, 0.9155], ["O", 0.1757, 0.0077, 0.6525], ["O", 0.8322, 0.6758, 0.9656], ["Sc", 0.8318, 0.5125, 0.9405], ["O", 0.4813, 0.1993, 0.6542], ["O", 0.5008, 0.4975, 0.9659], ["Zn", 0.1315, 0.8702, 0.6883], ["Zn", 0.6745, 0.3926, 0.8216], ["Zn", 0.6495, 0.8683, 0.6828], ["O", 0.0085, 0.7586, 0.7587], ["Zn", 0.0059, 0.3364, 0.9393], ["Zn", 0.8384, 0.3384, 0.6217], ["O", 0.4922, 0.0002, 0.9646], ["Sc", 0.8609, 0.235, 0.7197], ["Zn", 0.8602, 0.7312, 0.821], ["O", 0.9957, 0.5006, 0.9659], ["O", 0.1685, 0.5347, 0.6627], ["Zn", 0.0726, 0.2714, 0.8436], ["O", 0.0136, 0.4523, 0.7678], ["O", 0.2863, 0.5319, 0.7466], ["O", 0.5162, 0.1907, 0.9197], ["O", 0.7849, 0.0352, 0.7034]]}, "structure_after_r2scan": {"lattice_angstrom": [[9.228, 5.328, 0.0], [-9.228, 5.328, 0.0], [0.0, 0.0, 48.017]], "sites_fractional": [["Si", 0.0049, 0.5024, 0.5713], ["Si", 0.1657, 0.8341, 0.5706], ["Si", 0.9972, 0.9984, 0.5701], ["Si", 0.1673, 0.3301, 0.5711], ["Si", 0.3338, 0.6653, 0.5704], ["Si", 0.3319, 0.1653, 0.5703], ["Si", 0.5022, 0.4981, 0.572], ["Si", 0.666, 0.8345, 0.5703], ["Si", 0.497, 0.9979, 0.571], ["Si", 0.6686, 0.3326, 0.5702], ["Si", 0.8337, 0.6673, 0.5718], ["Si", 0.8335, 0.1654, 0.5701], ["C", 0.1684, 0.668, 0.5579], ["C", 0.3324, 0.9997, 0.5576], ["C", 0.1653, 0.1647, 0.5576], ["C", 0.3345, 0.4981, 0.5585], ["C", 0.4992, 0.8326, 0.5576], ["C", 0.5004, 0.3324, 0.558], ["C", 0.6662, 0.6663, 0.5584], ["C", 0.8324, 0.9992, 0.5572], ["C", 0.6658, 0.1645, 0.5578], ["C", 0.8363, 0.5012, 0.5584], ["C", 0.9991, 0.8327, 0.5577], ["C", 0.0017, 0.334, 0.5582], ["Si", 0.1667, 0.6668, 0.5184], ["Si", 0.3331, 0.9999, 0.5183], ["Si", 0.1663, 0.1662, 0.5182], ["Si", 0.3338, 0.4996, 0.5187], ["Si", 0.4998, 0.8332, 0.5183], ["Si", 0.5, 0.3333, 0.5185], ["Si", 0.6664, 0.6663, 0.5187], ["Si", 0.833, 0.9997, 0.5181], ["Si", 0.6662, 0.1659, 0.5184], ["Si", 0.8343, 0.5005, 0.5187], ["Si", 0.9996, 0.8331, 0.5184], ["Si", 0.0004, 0.3337, 0.5185], ["C", 0.1667, 0.5, 0.5053], ["C", 0.3333, 0.8333, 0.5053], ["C", 0.1667, 1.0, 0.5053], ["C", 0.3333, 0.3333, 0.5053], ["C", 0.5, 0.6667, 0.5053], ["C", 0.5, 0.1667, 0.5053], ["C", 0.6667, 0.5, 0.5053], ["C", 0.8333, 0.8333, 0.5053], ["C", 0.6667, 1.0, 0.5053], ["C", 0.8333, 0.3333, 0.5053], ["C", 0.0, 0.6667, 0.5053], ["C", 0.0, 0.1667, 0.5053], ["Si", 0.1667, 0.5, 0.4658], ["Si", 0.3333, 0.8333, 0.4658], ["Si", 0.1667, 1.0, 0.4658], ["Si", 0.3333, 0.3333, 0.4658], ["Si", 0.5, 0.6667, 0.4658], ["Si", 0.5, 0.1667, 0.4658], ["Si", 0.6667, 0.5, 0.4658], ["Si", 0.8333, 0.8333, 0.4658], ["Si", 0.6667, 1.0, 0.4658], ["Si", 0.8333, 0.3333, 0.4658], ["Si", 0.0, 0.6667, 0.4658], ["Si", 0.0, 0.1667, 0.4658], ["C", 0.1667, 0.6667, 0.4527], ["C", 0.3333, 0.0, 0.4527], ["C", 0.1667, 0.1667, 0.4527], ["C", 0.3333, 0.5, 0.4527], ["C", 0.5, 0.8333, 0.4527], ["C", 0.5, 0.3333, 0.4527], ["C", 0.6667, 0.6667, 0.4527], ["C", 0.8333, 0.0, 0.4527], ["C", 0.6667, 0.1667, 0.4527], ["C", 0.8333, 0.5, 0.4527], ["C", 0.0, 0.8333, 0.4527], ["C", 0.0, 0.3333, 0.4527], ["Si", 0.1667, 0.6667, 0.4134], ["Si", 0.3333, 0.0, 0.4134], ["Si", 0.1667, 0.1667, 0.4134], ["Si", 0.3333, 0.5, 0.4134], ["Si", 0.5, 0.8333, 0.4134], ["Si", 0.5, 0.3333, 0.4134], ["Si", 0.6667, 0.6667, 0.4134], ["Si", 0.8333, 0.0, 0.4134], ["Si", 0.6667, 0.1667, 0.4134], ["Si", 0.8333, 0.5, 0.4134], ["Si", 0.0, 0.8333, 0.4134], ["Si", 0.0, 0.3333, 0.4134], ["C", 1.0, 0.5, 0.4004], ["C", 0.1667, 0.8333, 0.4004], ["C", 0.0, 0.0, 0.4004], ["C", 0.1667, 0.3333, 0.4004], ["C", 0.3333, 0.6667, 0.4004], ["C", 0.3333, 0.1667, 0.4004], ["C", 0.5, 0.5, 0.4004], ["C", 0.6667, 0.8333, 0.4004], ["C", 0.5, 1.0, 0.4004], ["C", 0.6667, 0.3333, 0.4004], ["C", 0.8333, 0.6667, 0.4004], ["C", 0.8333, 0.1667, 0.4004], ["Si", 1.0, 0.5, 0.361], ["Si", 0.1667, 0.8333, 0.361], ["Si", 0.0, 0.0, 0.361], ["Si", 0.1667, 0.3333, 0.361], ["Si", 0.3333, 0.6667, 0.361], ["Si", 0.3333, 0.1667, 0.361], ["Si", 0.5, 0.5, 0.361], ["Si", 0.6667, 0.8333, 0.361], ["Si", 0.5, 1.0, 0.361], ["Si", 0.6667, 0.3333, 0.361], ["Si", 0.8333, 0.6667, 0.361], ["Si", 0.8333, 0.1667, 0.361], ["C", 0.1667, 0.6667, 0.3478], ["C", 0.3333, 0.0, 0.3478], ["C", 0.1667, 0.1667, 0.3478], ["C", 0.3333, 0.5, 0.3478], ["C", 0.5, 0.8333, 0.3478], ["C", 0.5, 0.3333, 0.3478], ["C", 0.6667, 0.6667, 0.3478], ["C", 0.8333, 0.0, 0.3478], ["C", 0.6667, 0.1667, 0.3478], ["C", 0.8333, 0.5, 0.3478], ["C", 0.0, 0.8333, 0.3478], ["C", 0.0, 0.3333, 0.3478], ["H", 0.1667, 0.6667, 0.3256], ["H", 0.3333, 0.0, 0.3256], ["H", 0.1667, 0.1667, 0.3256], ["H", 0.3333, 0.5, 0.3256], ["H", 0.5, 0.8333, 0.3256], ["H", 0.5, 0.3333, 0.3256], ["H", 0.6667, 0.6667, 0.3256], ["H", 0.8333, 0.0, 0.3256], ["H", 0.6667, 0.1667, 0.3256], ["H", 0.8333, 0.5, 0.3256], ["H", 0.0, 0.8333, 0.3256], ["H", 0.0, 0.3333, 0.3256], ["Si", 0.9988, 0.4989, 0.0005], ["Si", 0.1668, 0.8334, 0.9993], ["Si", 0.0, 0.9997, 0.9998], ["Si", 0.1647, 0.334, 0.9995], ["Si", 0.3346, 0.6681, 0.9989], ["Si", 0.332, 0.1675, 0.0005], ["Si", 0.4979, 0.4979, 1.0], ["Si", 0.6689, 0.8347, 0.0007], ["Si", 0.4975, 0.9999, 0.9996], ["Si", 0.666, 0.334, 0.0002], ["Si", 0.8332, 0.6682, 0.0002], ["Si", 0.8315, 0.1679, 0.9998], ["C", 0.1672, 0.6668, 0.0124], ["C", 0.332, 0.9998, 0.0129], ["C", 0.1654, 0.1673, 0.013], ["C", 0.3325, 0.5008, 0.0124], ["C", 0.5007, 0.8342, 0.0125], ["C", 0.4994, 0.3331, 0.0133], ["C", 0.6658, 0.6663, 0.013], ["C", 0.8342, 0.0019, 0.0129], ["C", 0.6647, 0.1663, 0.0128], ["C", 0.8331, 0.5012, 0.0131], ["C", 0.0005, 0.8335, 0.0128], ["C", 0.9984, 0.333, 0.0131], ["Si", 0.1669, 0.6666, 0.052], ["Si", 0.333, 0.9998, 0.0522], ["Si", 0.1662, 0.1667, 0.0522], ["Si", 0.333, 0.5002, 0.052], ["Si", 0.5, 0.8333, 0.0521], ["Si", 0.4999, 0.3332, 0.0524], ["Si", 0.6664, 0.6664, 0.0524], ["Si", 0.8337, 0.0006, 0.0523], ["Si", 0.6661, 0.1664, 0.0522], ["Si", 0.8332, 0.5002, 0.0524], ["Si", 0.0003, 0.8333, 0.0522], ["Si", 0.9996, 0.3331, 0.0523], ["C", 0.1667, 0.5, 0.0654], ["C", 0.3333, 0.8333, 0.0654], ["C", 0.1667, 1.0, 0.0654], ["C", 0.3333, 0.3333, 0.0654], ["C", 0.5, 0.6667, 0.0654], ["C", 0.5, 0.1667, 0.0654], ["C", 0.6667, 0.5, 0.0654], ["C", 0.8333, 0.8333, 0.0654], ["C", 0.6667, 1.0, 0.0654], ["C", 0.8333, 0.3333, 0.0654], ["C", 0.0, 0.6667, 0.0654], ["C", 0.0, 0.1667, 0.0654], ["Si", 0.1667, 0.5, 0.1049], ["Si", 0.3333, 0.8333, 0.1049], ["Si", 0.1667, 1.0, 0.1049], ["Si", 0.3333, 0.3333, 0.1049], ["Si", 0.5, 0.6667, 0.1049], ["Si", 0.5, 0.1667, 0.1049], ["Si", 0.6667, 0.5, 0.1049], ["Si", 0.8333, 0.8333, 0.1049], ["Si", 0.6667, 1.0, 0.1049], ["Si", 0.8333, 0.3333, 0.1049], ["Si", 0.0, 0.6667, 0.1049], ["Si", 0.0, 0.1667, 0.1049], ["C", 0.1667, 0.6667, 0.118], ["C", 0.3333, 0.0, 0.118], ["C", 0.1667, 0.1667, 0.118], ["C", 0.3333, 0.5, 0.118], ["C", 0.5, 0.8333, 0.118], ["C", 0.5, 0.3333, 0.118], ["C", 0.6667, 0.6667, 0.118], ["C", 0.8333, 0.0, 0.118], ["C", 0.6667, 0.1667, 0.118], ["C", 0.8333, 0.5, 0.118], ["C", 0.0, 0.8333, 0.118], ["C", 0.0, 0.3333, 0.118], ["Si", 0.1667, 0.6667, 0.1573], ["Si", 0.3333, 0.0, 0.1573], ["Si", 0.1667, 0.1667, 0.1573], ["Si", 0.3333, 0.5, 0.1573], ["Si", 0.5, 0.8333, 0.1573], ["Si", 0.5, 0.3333, 0.1573], ["Si", 0.6667, 0.6667, 0.1573], ["Si", 0.8333, 0.0, 0.1573], ["Si", 0.6667, 0.1667, 0.1573], ["Si", 0.8333, 0.5, 0.1573], ["Si", 0.0, 0.8333, 0.1573], ["Si", 0.0, 0.3333, 0.1573], ["C", 1.0, 0.5, 0.1703], ["C", 0.1667, 0.8333, 0.1703], ["C", 0.0, 0.0, 0.1703], ["C", 0.1667, 0.3333, 0.1703], ["C", 0.3333, 0.6667, 0.1703], ["C", 0.3333, 0.1667, 0.1703], ["C", 0.5, 0.5, 0.1703], ["C", 0.6667, 0.8333, 0.1703], ["C", 0.5, 1.0, 0.1703], ["C", 0.6667, 0.3333, 0.1703], ["C", 0.8333, 0.6667, 0.1703], ["C", 0.8333, 0.1667, 0.1703], ["Si", 1.0, 0.5, 0.2097], ["Si", 0.1667, 0.8333, 0.2097], ["Si", 0.0, 0.0, 0.2097], ["Si", 0.1667, 0.3333, 0.2097], ["Si", 0.3333, 0.6667, 0.2097], ["Si", 0.3333, 0.1667, 0.2097], ["Si", 0.5, 0.5, 0.2097], ["Si", 0.6667, 0.8333, 0.2097], ["Si", 0.5, 1.0, 0.2097], ["Si", 0.6667, 0.3333, 0.2097], ["Si", 0.8333, 0.6667, 0.2097], ["Si", 0.8333, 0.1667, 0.2097], ["C", 0.1667, 0.6667, 0.2229], ["C", 0.3333, 0.0, 0.2229], ["C", 0.1667, 0.1667, 0.2229], ["C", 0.3333, 0.5, 0.2229], ["C", 0.5, 0.8333, 0.2229], ["C", 0.5, 0.3333, 0.2229], ["C", 0.6667, 0.6667, 0.2229], ["C", 0.8333, 0.0, 0.2229], ["C", 0.6667, 0.1667, 0.2229], ["C", 0.8333, 0.5, 0.2229], ["C", 0.0, 0.8333, 0.2229], ["C", 0.0, 0.3333, 0.2229], ["H", 0.1667, 0.6667, 0.2452], ["H", 0.3333, 0.0, 0.2452], ["H", 0.1667, 0.1667, 0.2452], ["H", 0.3333, 0.5, 0.2452], ["H", 0.5, 0.8333, 0.2452], ["H", 0.5, 0.3333, 0.2452], ["H", 0.6667, 0.6667, 0.2452], ["H", 0.8333, 0.0, 0.2452], ["H", 0.6667, 0.1667, 0.2452], ["H", 0.8333, 0.5, 0.2452], ["H", 0.0, 0.8333, 0.2452], ["H", 0.0, 0.3333, 0.2452], ["O", 0.7613, 0.1198, 0.7547], ["Zn", 0.7321, 0.4058, 0.7138], ["O", 0.1973, 0.7388, 0.7171], ["Zn", 0.3798, 0.6952, 0.8346], ["O", 0.2628, 0.028, 0.7107], ["Zn", 0.2427, 0.1602, 0.8917], ["Zn", 0.9026, 0.5321, 0.7713], ["O", 0.6805, 0.5184, 0.6896], ["Zn", 0.3165, 0.7226, 0.688], ["O", 0.6502, 0.9895, 0.6525], ["O", 0.044, 0.6618, 0.8626], ["Zn", 0.162, 0.658, 0.9446], ["Zn", 0.5846, 0.4617, 0.7646], ["Zn", 0.4878, 0.3341, 0.9411], ["O", 0.3241, 0.343, 0.6845], ["O", 0.545, 0.8098, 0.8513], ["O", 0.493, 0.79, 0.7118], ["Zn", 0.1388, 0.6881, 0.6315], ["Zn", 0.8349, 0.008, 0.9427], ["Zn", 0.9705, 0.0314, 0.6943], ["O", 0.6518, 0.985, 0.9204], ["Zn", 0.8359, 0.7012, 0.6786], ["Zn", 0.5105, 0.323, 0.6239], ["Zn", 0.0182, 0.851, 0.9387], ["Zn", 0.165, 0.1754, 0.9434], ["O", 0.0038, 0.6597, 0.9186], ["O", 0.8343, 0.6764, 0.6058], ["O", 0.0721, 0.2374, 0.8012], ["O", 0.8369, 0.1648, 0.6042], ["O", 0.6519, 0.6535, 0.7505], ["O", 0.9968, 0.3737, 0.8542], ["Zn", 0.0398, 0.0373, 0.7969], ["O", 0.0193, 0.1465, 0.6569], ["O", 0.0634, 0.2328, 0.7142], ["Zn", 0.6675, 0.6769, 0.6257], ["Zn", 0.8962, 0.2332, 0.7861], ["O", 0.4463, 0.0213, 0.7551], ["Zn", 0.4583, 0.1653, 0.7261], ["Zn", 0.0344, 0.5458, 0.8304], ["Zn", 0.1563, 0.1492, 0.6272], ["Zn", 0.8517, 0.752, 0.7414], ["Zn", 0.9639, 0.7558, 0.8837], ["Zn", 0.9468, 0.0387, 0.8877], ["O", 0.8228, 0.8338, 0.6517], ["Zn", 0.2607, 0.3249, 0.7279], ["O", 0.1603, 0.8376, 0.605], ["O", 0.6809, 0.3065, 0.8581], ["Sc", 0.2062, 0.8992, 0.7465], ["O", 0.0047, 0.6856, 0.6614], ["Zn", 0.7495, 0.8722, 0.8389], ["Zn", 0.1123, 0.5474, 0.7344], ["Zn", 0.6366, 0.1593, 0.6669], ["O", 0.6314, 0.1788, 0.708], ["O", 0.331, 0.3234, 0.9161], ["Zn", 0.3576, 0.2003, 0.7828], ["O", 0.1684, 0.5176, 0.9159], ["O", 0.1879, 0.0317, 0.776], ["O", 0.9542, 0.8503, 0.7068], ["O", 0.6711, 0.3393, 0.966], ["Zn", 0.6539, 0.6576, 0.9463], ["O", 0.1693, 0.8325, 0.9647], ["O", 0.9886, 0.9995, 0.6046], ["O", 0.1728, 0.3221, 0.6055], ["Zn", 0.6631, 0.1601, 0.9406], ["O", 0.1578, 0.3321, 0.9656], ["O", 0.4106, 0.3012, 0.7439], ["Zn", 0.6442, 0.3252, 0.8946], ["Zn", 0.3404, 0.5049, 0.9209], ["O", 0.8767, 0.845, 0.9072], ["O", 0.5138, 0.4945, 0.6067], ["O", 0.6769, 0.8361, 0.9661], ["O", 0.3332, 0.662, 0.6049], ["Zn", 0.5826, 0.9795, 0.7312], ["O", 0.8264, 0.1691, 0.9654], ["O", 0.5268, 0.6755, 0.6571], ["Zn", 0.7837, 0.2083, 0.8493], ["O", 0.117, 0.1248, 0.8612], ["O", 0.8028, 0.0454, 0.8617], ["O", 0.3387, 0.6791, 0.9643], ["O", 0.8679, 0.5408, 0.811], ["O", 0.9958, 0.1592, 0.9204], ["Zn", 0.678, 0.666, 0.8924], ["O", 0.4813, 0.9826, 0.605], ["Zn", 0.3397, 0.0047, 0.6302], ["O", 0.8693, 0.8756, 0.8084], ["O", 0.674, 0.506, 0.9155], ["Zn", 0.5103, 0.8265, 0.944], ["Zn", 0.3437, 0.0226, 0.9416], ["Zn", 0.5053, 0.5087, 0.6774], ["Sc", 0.0143, 0.5013, 0.8903], ["Zn", 0.9921, 0.8382, 0.6288], ["O", 0.7141, 0.3873, 0.7544], ["O", 0.7748, 0.7138, 0.8571], ["O", 0.9329, 0.4323, 0.712], ["O", 0.2234, 0.5824, 0.8148], ["O", 0.5172, 0.3512, 0.7994], ["O", 0.8358, 0.3077, 0.6597], ["O", 0.3217, 0.8196, 0.653], ["Zn", 0.6184, 0.9175, 0.8846], ["Zn", 0.2063, 0.4853, 0.626], ["O", 0.8456, 0.3578, 0.9149], ["O", 0.0199, 0.5057, 0.6063], ["O", 0.9976, 0.9948, 0.9654], ["Zn", 0.3131, 0.1566, 0.6777], ["O", 0.1887, 0.0023, 0.9173], ["Zn", 0.131, 0.3292, 0.6769], ["Zn", 0.1896, 0.4485, 0.7845], ["Zn", 0.4829, 0.6507, 0.7386], ["O", 0.7357, 0.2162, 0.808], ["O", 0.3285, 0.1657, 0.6048], ["O", 0.6637, 0.8421, 0.6049], ["Sc", 0.8379, 0.0253, 0.6333], ["Sc", 0.4882, 0.828, 0.6304], ["Zn", 0.63, 0.1832, 0.773], ["O", 0.6733, 0.3328, 0.6042], ["O", 0.3297, 0.17, 0.9664], ["Zn", 0.971, 0.4952, 0.6738], ["O", 0.5306, 0.6783, 0.9155], ["O", 0.1718, 0.9957, 0.6525], ["O", 0.8321, 0.6707, 0.9655], ["Sc", 0.831, 0.5048, 0.9409], ["O", 0.4784, 0.1898, 0.654], ["O", 0.5001, 0.4944, 0.9659], ["Zn", 0.1335, 0.8516, 0.6873], ["Zn", 0.6744, 0.364, 0.8214], ["Zn", 0.6485, 0.8494, 0.6817], ["O", 0.0043, 0.7333, 0.758], ["Zn", 0.0041, 0.3286, 0.94], ["Zn", 0.8385, 0.335, 0.6214], ["O", 0.4915, 0.996, 0.965], ["Sc", 0.859, 0.2115, 0.7191], ["Zn", 0.8641, 0.7056, 0.8227], ["O", 0.9947, 0.4961, 0.966], ["O", 0.1736, 0.5193, 0.6642], ["Zn", 0.0725, 0.2532, 0.8434], ["O", 0.0134, 0.4309, 0.7678], ["O", 0.2858, 0.5081, 0.7466], ["O", 0.5141, 0.1824, 0.9202], ["O", 0.7813, 0.0104, 0.7039]]}, "definitions": "The barrier for holes is the channel's valence edge less the insulator's, and that for electrons is the insulator's conduction edge less the channel's. By our own rule, the glass's valence edge passes over one filled level for every 20 anions, which in oxides usually puts it 0.2 to 0.7 eV under the highest, and with nitrogen can put it further. Its conduction edge passes over up to as many empty levels that are spread over fewer than ten atoms.", "run_times": ["r²SCAN and HSE06 on the channel's crystal (8 atoms): 8 s on 16 vCPUs (Intel Xeon).", "melt, quench and vibrations of the glass with PET-MAD, 6 runs (131 atoms): 2,087 to 3,070 s each on 4 vCPUs (AMD EPYC).", "r²SCAN relaxation of the glass in the DFT code, 6 runs (131 atoms): 145 to 1,230 s each on 16 vCPUs (AMD EPYC, Intel Xeon).", "levels of the glass in the DFT code, once with HSE06 and twice with dielectric-dependent PBE0, 6 runs (131 atoms): 496 to 3,375 s each on 16 vCPUs (AMD EPYC, Intel Xeon).", "melt and quench of the insulator on the channel with PET-MAD, 10 runs (307 atoms): 758 to 4,069 s each on 16 vCPUs (AMD EPYC, Intel Xeon).", "r²SCAN relaxation of the stack in the DFT code, 10 runs (403 atoms): 287 to 671 s each on 16 vCPUs (AMD EPYC, Intel Xeon)."]}